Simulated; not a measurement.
{"material": "amorphous Ge₃₉Ga₃₀Se₃₁", "family": "selector and phase-change alloys", "design": {"base": "Ge", "second": "Se", "second_percent": 31, "third": "Ga", "third_percent": 30, "fourth": null, "fourth_percent": 0}, "nominal_atomic_percent": {"Ga": 30.0, "Ge": 39.0, "Se": 31.0}, "method": "One cell of this glass, which learned potentials quenched from the melt and DFT then relaxed. One cell's values scatter about the glass's. The melts were cooled under a load, which was chosen to bring six trial glasses near their measured densities. So fast a quench leaves more disorder than a real glass has, and the composition may really crystallise or unmix. The cells were relaxed in r²SCAN+rVV10 at one k-point, without spin, first by VASP and then more tightly by our DFT code, which moved this cell's atoms by up to 0.03 Å. The density, the neighbours, the spectrum and HSE06's levels are our DFT code's, of the cells as it left them. The moduli, the formation energy and any dielectric constant are VASP's, of the cells as VASP had left them. A cell counts as relaxed if no force is over 0.15 eV/Å. A learned potential proposes how the ions follow a strain or a field, and directions in which it slides are pinned. That can leave one cell's modulus a fifth too high. The moduli are Voigt's averages, an upper bound. Neighbours are counted within 0.4 Å of the sum of their covalent radii but not across four-membered rings, and their means are over the atoms. The mean bond length averages each kind of bond's median. The formation energy is from the elements' crystals and molecules, whose runs had their own cutoff and k-meshes, with no correction. The electrons' responses are plain r²SCAN's. The spectrum is our DFT code's, of independent electrons on a 2×2×2 mesh, with the empty bands raised by HSE06's shift. Tauc's line is fitted where α is 100,000 to 400,000 per cm. The index is at 1550 nm, from that spectrum alone. The index leaves out the defects' absorption, below the Tauc gap or under 0.25 eV in r²SCAN. From that cut up to the foot of the range of Tauc's fit, or to 0.2 eV above the cut if that is higher, ε₂ is capped by a curve of Tauc's form, (1 − cut/E)², which is scaled to meet the spectrum there, so that ε₂ falls to zero with no step. That shape is a choice. The cut, and the share of ε₂ that the cap keeps, are the whole glass's. A nearly gapless cell's index can be a fifth from the others'. In plain r²SCAN this cell's gap is 0.32 eV at Γ, but 0.17 eV on the spectrum's mesh, so a gap at Γ overstates its band gap.", "check_against_measurements": {"summary": "Against measurements on chalcogenide films and glasses, this method's mean error, and its root-mean-square error in a change, were: density 3% low and 4% (32 cases, and 1 with no value); Young's modulus 14% low and 20% (32 cases); index 7% high and 11% (18 cases); dielectric constant κ 4% high and 24% (8 cases, and 2 with no value); Tauc gap 22% low and 29% (27 cases). Over amorphous materials of all sorts, they were 1% high and 2% for 50 bond lengths, and 1% high and 13% for 53 coordination numbers. Between like materials the Tauc gap did no better than predicting no change. There were too few cases to judge dielectric constant κ. No formation energy or thermal conductivity was compared. The check didn't have the cap on the spectrum, or our DFT code's relaxation, spectra and levels, so the errors with those are untested.", "properties": {"density": {"bar": "met", "least_change_taken_as_resolved": "10%"}, "Young's modulus": {"bar": "missed, with an error in a change of 20%, against a bar of 13% and 44% for predicting no change", "least_change_taken_as_resolved": "22%"}, "refractive index": {"bar": "missed, with an error in a change of 11%, against a bar of 3.5% and 22% for predicting no change", "least_change_taken_as_resolved": "13%"}, "mean bond length": {"bar": "missed, with an error in a change of 2.7% among films, against a bar of 2% and 22% for predicting no change", "least_change_taken_as_resolved": "4%"}, "mean coordination number": {"bar": "missed, with an error in a change of 13% (15% among films), against a bar of 10% and 69% for predicting no change", "least_change_taken_as_resolved": "17%"}}, "failed": {"Tauc gap, between like materials": "an error in a change of 29%, against a bar of 9% and 24% for predicting no change"}}, "atoms_in_the_cell": {"Ga": 30, "Ge": 39, "Se": 31}, "density_g_per_cm3": 5.056, "youngs_modulus_gpa": null, "mean_coordination": 3.6, "mean_bond_length_angstrom": 2.469, "formation_energy_ev_per_atom": -0.186, "refractive_index": null, "tauc_gap_ev": 0.626, "bulk_modulus_gpa": null, "shear_modulus_gpa": null, "hse06_gap_between_levels_at_gamma_ev": 0.468, "failures": ["It gave no response to a field. As VASP had left it, its gap in r²SCAN is under 0.25 eV on the spectrum's finer mesh, which is too narrow for a finite field, and its response is left out."], "structure_from_the_learned_potential": {"cubic_cell_side_angstrom": 13.48, "positions_angstrom": {"Ga": [[8.298, 10.937, 6.14], [7.946, 1.318, 7.131], [6.563, 10.664, 2.313], [8.89, 10.227, 12.885], [4.947, 4.632, 7.598], [2.363, 7.377, 9.275], [10.98, 12.686, 7.089], [10.831, 6.996, 11.681], [10.015, 8.626, 8.453], [5.099, 8.522, 11.718], [3.119, 7.505, 5.782], [3.317, 9.387, 3.92], [10.181, 11.221, 3.106], [2.013, 0.099, 1.891], [12.716, 5.481, 11.246], [12.736, 0.74, 12.01], [10.143, 4.013, 0.528], [0.291, 2.385, 5.973], [6.064, 9.203, 8.23], [6.505, 2.331, 1.307], [11.461, 6.377, 5.325], [2.498, 6.159, 13.448], [1.018, 11.353, 1.927], [10.811, 5.615, 8.307], [5.628, 7.226, 1.934], [2.069, 11.695, 10.486], [2.384, 9.778, 0.607], [10.422, 1.582, 4.179], [0.342, 7.732, 3.132], [13.437, 1.413, 8.273]], "Ge": [[7.992, 12.506, 7.996], [3.305, 0.729, 13.381], [8.733, 9.703, 1.801], [1.394, 8.961, 7.548], [0.038, 3.975, 1.624], [2.622, 2.428, 5.022], [3.986, 1.079, 8.454], [13.445, 1.519, 2.04], [1.948, 1.775, 9.651], [8.189, 7.251, 2.02], [1.59, 6.06, 4.421], [3.851, 12.165, 8.801], [1.583, 6.044, 11.235], [5.748, 1.584, 10.131], [11.684, 0.346, 0.704], [6.488, 12.904, 11.206], [6.786, 3.552, 3.471], [4.709, 9.703, 6.121], [6.139, 11.446, 9.23], [5.654, 13.423, 3.983], [8.83, 12.478, 11.859], [2.564, 4.057, 10.228], [0.209, 10.701, 9.03], [4.434, 2.897, 13.471], [8.624, 5.189, 3.689], [9.165, 0.39, 0.321], [6.819, 13.236, 1.586], [5.122, 5.34, 3.541], [2.947, 4.294, 3.427], [4.5, 2.495, 6.538], [4.505, 9.438, 1.865], [1.651, 0.365, 11.598], [4.864, 3.668, 11.147], [6.475, 4.906, 9.589], [6.267, 11.119, 4.747], [11.276, 10.305, 9.736], [2.48, 4.009, 1.053], [10.045, 12.455, 9.584], [6.456, 1.88, 5.282]], "Se": [[12.021, 11.523, 1.417], [5.392, 6.308, 5.785], [8.895, 13.332, 3.567], [12.301, 3.534, 12.904], [7.769, 2.576, 9.232], [0.948, 10.016, 4.026], [9.546, 5.19, 6.129], [9.199, 6.172, 13.452], [10.682, 10.812, 5.482], [2.562, 5.121, 8.007], [13.369, 4.855, 5.655], [11.449, 1.044, 9.943], [4.897, 6.568, 13.137], [9.232, 6.704, 9.798], [8.419, 2.614, 13.088], [0.884, 7.812, 0.761], [12.015, 7.602, 7.385], [11.161, 9.429, 12.013], [3.143, 0.211, 4.083], [2.885, 9.652, 11.692], [5.031, 12.476, 13.127], [4.927, 7.47, 9.505], [10.56, 3.789, 2.946], [2.882, 11.043, 6.904], [13.434, 12.518, 7.354], [12.299, 4.129, 9.285], [8.103, 8.602, 6.973], [12.726, 0.862, 4.247], [7.397, 8.976, 11.474], [10.343, 1.622, 6.615], [11.449, 7.586, 3.322]]}}, "structure_relaxed_by_dft": {"cubic_cell_side_angstrom": 13.428, "positions_angstrom": {"Ga": [[8.194, 10.943, 6.195], [7.879, 1.196, 7.072], [6.576, 10.59, 2.39], [8.895, 10.121, 12.864], [4.969, 4.631, 7.375], [2.446, 8.035, 9.798], [10.997, 12.714, 7.09], [10.778, 6.914, 11.648], [9.871, 8.587, 8.422], [5.256, 8.377, 11.721], [2.732, 7.159, 6.24], [3.449, 9.378, 3.948], [10.242, 11.115, 3.009], [2.024, 0.147, 1.981], [12.704, 5.457, 11.196], [12.709, 0.792, 11.93], [10.155, 3.951, 0.487], [0.251, 2.409, 6.008], [5.953, 9.19, 8.296], [6.481, 2.183, 1.304], [11.29, 6.503, 5.159], [2.513, 6.113, 13.396], [1.168, 11.326, 1.882], [10.947, 5.655, 8.266], [5.676, 7.091, 1.944], [1.943, 11.791, 10.413], [2.396, 9.665, 0.601], [10.456, 1.561, 4.104], [0.398, 7.79, 3.066], [13.317, 1.498, 8.312]], "Ge": [[7.87, 12.426, 8.1], [3.245, 0.814, 13.402], [8.728, 9.577, 1.826], [1.554, 9.087, 7.721], [0.064, 4.043, 1.595], [2.581, 2.51, 5.118], [3.958, 1.11, 8.445], [0.078, 1.588, 2.065], [1.95, 1.931, 9.613], [8.2, 7.111, 2.035], [1.5, 6.031, 4.357], [3.757, 12.17, 8.785], [1.615, 6.148, 11.162], [5.714, 1.497, 10.167], [11.86, 0.314, 0.715], [6.441, 12.8, 11.355], [6.721, 3.419, 3.446], [4.648, 9.504, 6.143], [5.993, 11.417, 9.347], [5.358, 13.235, 3.974], [8.823, 12.418, 11.963], [2.6, 4.234, 10.07], [0.117, 10.735, 9.024], [4.472, 2.906, 0.01], [8.617, 4.986, 3.552], [9.415, 0.279, 0.53], [6.322, 13.068, 1.628], [5.084, 5.263, 3.508], [2.885, 4.273, 3.416], [4.558, 2.417, 6.505], [4.563, 9.294, 1.81], [1.655, 0.516, 11.566], [4.852, 3.654, 11.096], [6.399, 4.658, 9.432], [6.169, 11.03, 4.79], [11.143, 10.269, 9.682], [2.475, 3.968, 1.012], [10.008, 12.428, 9.415], [6.429, 1.697, 5.193]], "Se": [[12.102, 11.394, 1.35], [5.328, 6.365, 5.689], [8.981, 13.387, 3.062], [12.304, 3.491, 12.793], [7.741, 2.504, 9.214], [1.067, 9.999, 4.03], [9.225, 5.501, 5.846], [9.093, 6.052, 13.34], [10.557, 10.887, 5.437], [2.563, 4.981, 7.715], [13.085, 4.799, 5.326], [11.344, 1.118, 9.933], [4.969, 6.427, 13.088], [9.209, 6.522, 9.691], [8.481, 2.4, 13.188], [0.838, 7.751, 0.689], [11.871, 7.651, 7.239], [11.186, 9.328, 11.941], [2.944, 0.222, 4.269], [3.062, 9.733, 11.617], [4.804, 12.347, 13.149], [4.886, 7.361, 9.514], [10.644, 3.778, 2.883], [2.886, 11.04, 6.833], [0.025, 12.566, 7.354], [12.526, 4.211, 9.088], [7.964, 8.609, 6.994], [12.721, 0.831, 4.247], [7.501, 8.869, 11.34], [10.229, 1.688, 6.505], [11.44, 7.733, 3.174]]}}, "structure_as_vasp_had_left_it": {"cubic_cell_side_angstrom": 13.445, "positions_angstrom": {"Ga": [[8.207, 10.957, 6.203], [7.891, 1.197, 7.083], [6.587, 10.604, 2.396], [8.908, 10.133, 12.877], [4.98, 4.637, 7.391], [2.45, 8.054, 9.821], [11.015, 12.736, 7.102], [10.797, 6.919, 11.663], [9.884, 8.597, 8.431], [5.272, 8.378, 11.733], [2.721, 7.144, 6.26], [3.458, 9.396, 3.96], [10.255, 11.127, 3.014], [2.021, 0.142, 1.982], [12.725, 5.466, 11.216], [12.722, 0.814, 11.949], [10.162, 3.953, 0.482], [0.249, 2.405, 6.02], [5.965, 9.202, 8.311], [6.484, 2.193, 1.307], [11.299, 6.508, 5.158], [2.519, 6.12, 13.415], [1.167, 11.338, 1.885], [10.987, 5.671, 8.281], [5.684, 7.108, 1.951], [1.943, 11.804, 10.427], [2.397, 9.678, 0.605], [10.469, 1.56, 4.11], [0.397, 7.802, 3.068], [13.325, 1.512, 8.33]], "Ge": [[7.878, 12.44, 8.11], [3.245, 0.814, 13.418], [8.742, 9.589, 1.826], [1.56, 9.093, 7.735], [0.056, 4.05, 1.602], [2.583, 2.51, 5.128], [3.964, 1.111, 8.457], [0.073, 1.588, 2.068], [1.949, 1.935, 9.625], [8.213, 7.121, 2.034], [1.494, 6.037, 4.36], [3.759, 12.184, 8.799], [1.621, 6.158, 11.177], [5.723, 1.497, 10.182], [11.869, 0.312, 0.714], [6.447, 12.812, 11.371], [6.729, 3.43, 3.452], [4.663, 9.521, 6.153], [5.998, 11.429, 9.361], [5.368, 13.252, 3.976], [8.833, 12.433, 11.97], [2.606, 4.24, 10.084], [0.117, 10.746, 9.035], [4.472, 2.911, 0.009], [8.629, 4.996, 3.548], [9.419, 0.275, 0.527], [6.337, 13.09, 1.628], [5.087, 5.276, 3.518], [2.887, 4.278, 3.424], [4.568, 2.419, 6.513], [4.565, 9.311, 1.817], [1.65, 0.515, 11.58], [4.863, 3.659, 11.11], [6.415, 4.674, 9.45], [6.179, 11.049, 4.8], [11.157, 10.281, 9.692], [2.473, 3.973, 1.017], [10.022, 12.445, 9.423], [6.444, 1.701, 5.198]], "Se": [[12.114, 11.404, 1.349], [5.319, 6.385, 5.702], [8.991, 13.399, 3.069], [12.317, 3.491, 12.806], [7.751, 2.508, 9.227], [1.068, 10.007, 4.039], [9.226, 5.514, 5.842], [9.1, 6.058, 13.349], [10.576, 10.902, 5.446], [2.56, 4.969, 7.719], [13.088, 4.796, 5.306], [11.348, 1.13, 9.944], [4.983, 6.429, 13.107], [9.232, 6.523, 9.697], [8.487, 2.401, 13.2], [0.833, 7.761, 0.687], [11.89, 7.665, 7.237], [11.203, 9.338, 11.953], [2.95, 0.219, 4.277], [3.082, 9.75, 11.636], [4.809, 12.363, 13.171], [4.89, 7.365, 9.524], [10.655, 3.78, 2.881], [2.889, 11.051, 6.844], [0.03, 12.589, 7.37], [12.565, 4.22, 9.095], [7.975, 8.617, 7.001], [12.735, 0.824, 4.253], [7.519, 8.869, 11.345], [10.245, 1.695, 6.514], [11.451, 7.752, 3.176]]}}, "electronic_dielectric_constant": null, "notes_on_the_results": {"why_null": "Values of refractive_index that aren't known to be sound are left out. Values of youngs_modulus_gpa, bulk_modulus_gpa and shear_modulus_gpa that aren't known to be sound are left out."}, "run_times": ["melt and quench on a learned NEP in LAMMPS, and an anneal on PET-MAD-S 1.6, 6 runs (100 atoms): 804 to 1,314 s each on 4 vCPUs (AMD EPYC, Intel Xeon).", "r²SCAN+rVV10 relaxation in our DFT code, 6 runs (100 atoms): 60 to 101 s each on 8 vCPUs (AMD EPYC).", "r²SCAN optical spectrum and HSE06 levels in our DFT code, 6 runs (100 atoms): 109 to 153 s each on 16 vCPUs (AMD EPYC)."]}